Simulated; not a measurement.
{"fragment": "SiH2Cl", "formula": "SiH2Cl", "face": "Rh(100)", "about": "Part of a network of reactions for the thermal atomic layer deposition of Rh on itself. The slab was cut from the crystal at rev-vdW-DF2's lattice (a = 3.811 Å), and is 7.6 Å thick, with its lowest 60% of atoms held. In rev-vdW-DF2 its surface energy is 14% above that of the lowest face that was tried, (111). In rev-vdW-DF2's tests of this slab with Cl, CO and an adatom, a finer k-mesh than the energies' moved an energy of adsorption by up to 0.01 eV (0.6%), a wider cell (where the site was the same) by 0.007 eV (0.4%), and more held layers by 0.02 eV (1.1%), where the percentages are of those energies' mean size.", "method": "Plane-wave PAW DFT. rev-vdW-DF2 made the structures and vibrations, from starts that learned potentials proposed, and r²SCAN+rVV10, optB88-vdW and RPBE are single points on those structures. optB88-vdW is close kin to rev-vdW-DF2, so their agreement shows little, and RPBE has no dispersion, so it binds large fragments too weakly. A star marks what is adsorbed. Each fragment is alone in its cell on a clean face, where a film that grows is crowded and rough. Energies are electronic, with no zero-point energy unless they say so. The slab is Rh80, with its lowest 48 atoms held, in a cell of 1.16 nm² by 25 Å, with a dipole correction. Its k-mesh is 2×2 shifted for structures and 3×3 for energies, which are extrapolated from a Gaussian smearing of 0.2 eV. Each energy had a search for lower electronic states. rev-vdW-DF2's also tested for a magnet, and the other methods have spin only where it found one. Free molecules and solids were relaxed in rev-vdW-DF2 too, in cells and meshes of their own, and each method has one cutoff for them and the slab. Atoms count as bonded within 1.22 times the sum of their covalent radii plus 0.1 Å, and hollows of different stacking aren't told apart. Wavenumbers are with the slab held still, so by the reduced mass the stretch of a bond to one of its atoms is too low, by up to about half where that atom is much the lighter.", "search": "The learned potential PET-MAD relaxed 40 starts, which were made by docking it at random sites. Another learned potential relaxed 96 more starts. DFT relaxed 2 of the proposed structures.", "known_errors": ["Against 9 binding energies of H, O and small molecules on Ru, Rh and Ir, derived from measurements, the mean absolute error was 0.33 eV (29% of the mean size) in rev-vdW-DF2, 0.49 (43%) in r²SCAN+rVV10, 0.33 (29%) in optB88-vdW and 0.29 (25%) in RPBE. In rev-vdW-DF2, all of them were too strong. RPBE's error is mostly that of NH₃ and two alkanes, which it binds too weakly or not at all. In rev-vdW-DF2, 7 differences between them of over 0.2 eV (0.61 on average) were 25% off, and 100% had the right sign. So rev-vdW-DF2 missed our pass mark (0.2 eV and 25%, with differences under 50% off and 85% right in sign). Trends between faces are barely tested. No measured case had a halogen, a precursor or a large ligand, or was on Mo or a compound.", "A random 75 early fragments were searched again, about three times as hard and from another seed. In rev-vdW-DF2 that found a state over 0.1 eV lower (3% of a mean formation energy) in 6 of them, by at most 0.8 eV. The larger ones among them had had about 50 to 65 starts on PET-MAD, where later ones have 112."], "first_starts_that_became_something_else_on_PET-MAD": {"SiCl* + 2 H*": 19, "SiH* + Cl* + H*": 16, "Cl* + 2 H* + Si*": 5}, "outcome": "No minimum was found in which it stays whole. In rev-vdW-DF2 the lowest of its starts relaxed to SiCl* + 2 H*.", "run_times": ["a search for a fragment's poses with the learned potential PET-MAD (84 atoms): 194 s on 16 vCPUs (AMD EPYC).", "relaxations with a learned potential, and not DFT (84 atoms): 14 s on one shared H100.", "rev-vdW-DF2 relaxation of a slab, 3 runs (80 to 84 atoms): 67 to 413 s each on 16 vCPUs (AMD EPYC, Intel Xeon).", "rev-vdW-DF2 single point on a slab, with a search for lower electronic states, 2 runs (80 atoms): 36 to 509 s each on 16 vCPUs (AMD EPYC).", "r²SCAN+rVV10 single point on a slab, with a search for lower electronic states (80 atoms): 157 s on 16 vCPUs (AMD EPYC).", "optB88-vdW single point on a slab, with a search for lower electronic states (80 atoms): 129 s on 16 vCPUs (Intel Xeon).", "RPBE single point on a slab, with a search for lower electronic states (80 atoms): 153 s on 16 vCPUs (Intel Xeon)."]}